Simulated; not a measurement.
{"formula": "Na2CrHf2S6", "space_group": "C2/m", "property": "magnetic ground state among collinear orders", "method": {"name": "r²SCAN", "program": "dft", "known_error": "On insulators without a U in our tests, it told rightly whether a magnet has a net moment or is an antiferromagnet in 124 of 135, missed measured ordered moments by 0.4 μB on average, and gave an order to 9 of 22 that really have none. Its competing phases and elements may have used any of our builds. Put on one zero, their energies agreed within 0.13 meV per atom in nine of ten, but about one magnetic run in fifty ended in another state."}, "notes": ["The moments are spins alone, and a site's is that within a sphere whose radius is about 0.4 of its atom's shortest bond.", "The values with spin–orbit coupling rest on a further run, with no atom moved and the spins started along c. All the others leave it out.", "r²SCAN puts the magnetic metals Cr, Fe and Co too low in energy beside many of their compounds, so this crystal's energy above the hull may be too high."], "caution": "Some of these results are doubtful; see the notes after them.", "values": {"magnetic_order": "antiferromagnetic", "kind_of_order_is_decided_in_this_method": true, "net_moment_μB_per_formula_unit": 0.0, "site_moments_μB": {"Cr": [3.35, -3.35]}, "with_spin_orbit": {"sizes_of_spin_moments_μB": {"Cr": 3.35}}, "without_it_on_the_same_k_points": {"sizes_of_spin_moments_μB": {"Cr": 3.35}}, "list_of_orders": [{"order": "the ground state's order (spins opposed in none of the Cr–Cr pairs at 6.32 Å, all at 6.38 Å and all at 7.01 Å)", "energy_meV_per_magnetic_atom": -4.7}, {"order": "spins opposed in none of the Cr–Cr pairs at 6.32 Å, all at 6.38 Å and none at 7.01 Å", "energy_meV_per_magnetic_atom": -4.5}, {"order": "spins opposed in all of the Cr–Cr pairs at 6.32 Å, half at 6.38 Å and none at 7.01 Å", "energy_meV_per_magnetic_atom": -1.4}, {"order": "spins opposed in all of the Cr–Cr pairs at 6.32 Å, half at 6.38 Å and all at 7.01 Å", "energy_meV_per_magnetic_atom": -1.4}, {"order": "parallel spins", "energy_meV_per_magnetic_atom": 0}]}, "structure": {"cell": {"a": 6.323, "b": 11.081, "c": 7.015, "beta": 106.89}, "sites": [["Na", "4g", 0, 0.1627, 0], ["Cr", "2c", 0, 0, 0.5], ["Hf", "4h", 0, 0.3302, 0.5], ["S", "4i", 0.2583, 0, 0.2959], ["S", "8j", 0.2438, 0.17, 0.7168]], "relaxed_in": "r²SCAN", "starting_structure": "a calculated one from the Alexandria database"}, "ground_state": {"method": "r²SCAN", "program": "dft", "energy_above_hull_meV_per_atom": 7}, "notes_on_the_results": {"notes": ["By their coarse meshes of k-points, the list's energies can be several meV off.", "Spins are parallel out to 6.32 Å, and opposed in all of the Cr–Cr pairs at 6.38 Å and in all at 7.01 Å. With its spins parallel, the net moment is 4.00 μB per formula unit, which counts the spin outside the spheres too.", "This is the lowest state found from six collinear starts. The list's distances and energies, per Cr, are from rougher runs with fewer k-points, on the structure relaxed from parallel spins. With the full k-points, and relaxed only where that promised a gain, this state lies 4.7 meV per Cr below parallel spins. Relaxing this order promised next to no gain, so its structure is the one to which the parallel start relaxed. The list leaves out further states, from −0.1 up. In the list, the state at 0 is a metal.", "Without a U, the gap in r²SCAN of a compound with moments on an open d shell can be several times too narrow."]}}